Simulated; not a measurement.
{"formula": "LiH", "space_group": "Fm-3m", "property": "the optical frequencies, with the atoms that move in each", "method": {"name": "lattice dynamics at Γ, starting from the crystal as relaxed in revPBE+D3", "program": "our DFT code", "run_in": "revPBE+D3", "as_run": ["Our DFT code calculated the vibrations at Γ by perturbation theory in revPBE+D3, for the relaxed crystal."], "in_general": "The harmonic frequencies at the zone centre of the primitive cell are calculated in the ground state's own method and magnetic order, for a metal or an insulator. They leave out the longitudinal shift, anharmonicity and the rest of the zone, so they can't show that a crystal is stable. Against 15 or more crystals' measurements, r²SCAN's and HSE06's highest frequency was typically 2 or 3% off, more if soft. Our DFT code gives the force constants, or VASP the forces on displaced atoms, from which our own scripts take them. The scripts impose the crystal's symmetry and the acoustic sum rule, and find the modes."}, "notes": ["Our DFT code calculated the vibrations at Γ by perturbation theory in revPBE+D3, for the relaxed crystal."], "structure": {"cell": {"a": 3.798}, "sites": [["Li", "4a", 0, 0, 0], ["H", "4b", 0.5, 0.5, 0.5]], "relaxed_in": "revPBE+D3", "starting_structure": "a measured one, of the deuterated compound, from the Crystallography Open Database"}, "values": {"lowest_optical_vibration_at_Γ_in_cm⁻¹": 755, "highest_vibration_at_Γ_without_the_longitudinal_shift_in_cm⁻¹": 755}, "notes_on_the_results": {"notes": ["Optical vibrations at Γ in cm⁻¹: 755 (×3). Its kinetic energy is 87% H and 13% Li. In a polar crystal these are the transverse frequencies.", "Each element's frequency in cm⁻¹, if one of its atoms moved in every primitive cell, all in step, with the other atoms held, as a root mean square over sites and directions: Li 269 and H 706. That leaves out the forces between an atom and its own copies, the nearest 2.7 Å away, so an atom that moved alone could be far faster. The root mean square of all the frequencies at Γ, with the three acoustic ones as zero, is 534 cm⁻¹."]}, "run_times": {"this_calculation": ["Our DFT code, revPBE+D3 DFPT Γ-point phonons with their ground state (2 atoms, 10×10×10 k-mesh): 1 s on 4 vCPUs (Intel Xeon)."]}}